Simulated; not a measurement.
{"formula": "C6H11NO", "space_group": "C2/c", "property": "refractive index and optical absorption", "method": {"name": "r²SCAN+rVV10 by independent particles, moved to HSE06's gap, without excitons, local fields, phonons or spin–orbit coupling", "program": "dft", "known_error": "In our tests on three crystals of molecules or rare-gas atoms the refractive index was 6 to 9% too high, partly because their relaxed cells are denser than the measured ones."}, "notes": ["The onsets rest on HSE06's gap, which is too narrow in such crystals, and leave out excitons, which lower a real edge and so take back much of that error, or reverse it. In our two tests, that gap lay 0.3 and 0.4 eV above the measured edge of absorption.", "Coordinates of k are in the reciprocal axes of the conventional cell.", "The remaining notes are on the crystal's structure and ground state.", "In a crystal of molecules, the gap in r²SCAN+rVV10 was typically 35 to 45% narrower than by G₀W₀ in our tests."], "structure": {"cell": {"a": 18.391, "b": 7.46, "c": 9.505, "beta": 110.78}, "sites": [["C", "8f", 0.0407, 0.2422, 0.0957], ["C", "8f", 0.0731, 0.3212, 0.9818], ["C", "8f", 0.09, 0.0884, 0.1898], ["C", "8f", 0.1519, 0.413, 0.0516], ["C", "8f", 0.1576, 0.1539, 0.3227], ["C", "8f", 0.2159, 0.2871, 0.1473], ["H", "8f", 0.0182, 0.1924, 0.463], ["H", "8f", 0.0311, 0.4169, 0.9102], ["H", "8f", 0.0355, 0.3476, 0.1718], ["H", "8f", 0.0551, 0.0048, 0.2353], ["H", "8f", 0.0786, 0.2129, 0.9081], ["H", "8f", 0.111, 0.0047, 0.1175], ["H", "8f", 0.1475, 0.4726, 0.6205], ["H", "8f", 0.1698, 0.4676, 0.9619], ["H", "8f", 0.2136, 0.1614, 0.0863], ["H", "8f", 0.2272, 0.1531, 0.8328], ["H", "8f", 0.2419, 0.2063, 0.6118], ["O", "8f", 0.1612, 0.1222, 0.4539], ["N", "8f", 0.2128, 0.249, 0.2956]], "relaxed_in": "r²SCAN+rVV10", "starting_structure": "a measured one from the Crystallography Open Database"}, "values": {"refractive_index_at_long_wavelengths": 1.59, "electronic_permittivity": 2.53, "refractive_index_at_589_nm": 1.61, "refractive_index_at_589_nm_by_polarisation": {"along b": 1.57, "at 31° from a": 1.59, "at 11° from c": 1.66}, "birefringence_at_long_wavelengths": 0.084, "birefringence_at_589_nm": 0.09, "abbe_number": 57, "onset_of_direct_absorption_at_1_per_μm_eV": 6.21, "onset_above_band_gap_eV": 0.15, "onset_of_direct_absorption_at_10_per_μm_eV": 6.4, "direct_absorption_at_589_nm_per_μm": 0, "efficiency_of_an_ideal_solar_cell_0.5_μm_thick_by_direct_absorption_percent": 0.0}, "ground_state": {"method": "r²SCAN+rVV10", "program": "dft", "energy_above_hull_meV_per_atom": 86, "magnetic_order": "none"}, "notes_on_the_results": {"notes": ["Every transition is moved up by 1.10 eV, which makes the least direct gap 6.08 eV, as in HSE06. That is also its band gap, to within 0.02 eV.", "The transition across r²SCAN+rVV10's least direct gap, at the zone-boundary point k = (1, 0, 0), is forbidden or nearly so: its Kane energy 2|p|²/m is under 0.01 eV. The first transition at that point whose mean Kane energy is 1 eV or more lies 0.70 eV higher.", "Some polarisation reaches 1 per μm at 6.15 eV, and at 6.43 eV all of them do, a spread of 0.27 eV.", "Up to 13 eV, the mean ε₂, smoothed, has peaks of 1.8 at 6.9 eV and 1.5 at 9.5 eV.", "The remaining notes are on the crystal's structure and ground state.", "Its volume ends 8% smaller than in the measured structure from which it began. The calculation leaves out thermal and zero-point expansion."]}, "run_times": {"this_property": ["HSE06 single point with band energies (76 atoms, 10 k-points, bands at 1 k-point): 1.7 min on 16 vCPUs (AMD EPYC).", "r²SCAN+rVV10 single point with independent-particle optics, 2 runs (76 atoms, 36 k-points): 29 s (1 k-point for the optics, 114 empty bands) and 6.6 min (163 empty bands) on 16 vCPUs (AMD EPYC).", "Together these used 2.3 vCPU-hours."]}}